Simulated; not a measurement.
{"film": "amorphous Ga₂O₃", "defect": "one H in an oxygen vacancy", "method": "Plane-wave PAW DFT in VASP 6.6.1, with the potentials In_d, Ga_d_GW, Zn, O and H, at 450 eV, in a periodic amorphous cell of about 72 metal atoms, made self-consistent at the one k-point (¼, ¼, ¼). Each run begins with a rough one in PBEsol, which in a charged cell gives a BRMIX warning, as it starts from neutral atoms. Every run is a single point at a structure that r²SCAN relaxed in our DFT code, in a cell that a learned potential had quenched. A defect's structure is a minimum from a search about one site. It needn't be the lowest there, nor its charge the stable one. The cell has one defect for about 100 O, and a uniform background cancels any charge. Its O are matched to the perfect film's by the least movement, which also names any vacant site, and a distance from the defect is from the nearest of that site and its H. r²SCAN and LAK are meta-GGAs, and HSE06 is a screened hybrid. A hyperfine coupling, as ESR or ENDOR sees it, is between the cell's one unpaired electron and a nucleus, with the atoms at rest, scalar relativity and no spin–orbit coupling. It has an isotropic (Fermi contact) part and a dipolar one, and its principal values include both. The core's polarisation is included for O, and left out for the metals. The nuclear g-factors are 5.586 for ¹H, −0.758 for ¹⁷O, 1.231 for ¹¹⁵In, 1.344 for ⁶⁹Ga and 0.350 for ⁶⁷Zn, from PySCF's table. An atom's spin is that within its own sphere, so the atoms' spins add up to less than one, and H's small sphere holds only about 37% of a neutral H atom's. The spread is the share of the atoms over which the spin lies, by the participation ratio of their spins' sizes. The pattern's standard deviation is that in field of all the ESR lines together, resolved splittings included, from the couplings of all the cell's In, Ga and H, taken as those isotopes, over all directions, at a g of 2 and in a much greater field. It isn't one line's width, and where one nucleus gives most of it, ESR may see separate lines. In, Ga and Zn count as bonded to O within 2.65, 2.35 and 2.5 Å, and to H within 2.45, 2.2 and 2.25, and H to O within 1.3.", "film's_making": "The film is modelled by 8 cubic, periodic and stoichiometric cells of 180 atoms, with no surface and no hydrogen of their own. A learned potential cooled each from a melt, at 10 K/ps from 1,900 to 700 K, at no pressure. r²SCAN relaxed the cells to zero pressure, though a cube keeps a shear stress of about 1 GPa, and aged them: it put a vacancy (neutral, and +2) or a proton at each O, or a hydride beside each metal atom, relaxed, undid that and relaxed again, and kept any form that was over 0.04 eV lower with no O–O or metal–metal bond. A wider search can still find lower ones. A sputtered or ALD film isn't made so, and its structure may differ.", "known_errors": "Such a form is almost never the stable one, and many sites have none. Of about 2,100, 99% lay over the mean of the two neighbouring charges in HSE06, and a neutral H atom by 1.7 to 3.2 eV. In eight small radicals in r²SCAN, each element's largest principal values were on average within 3% of those of PySCF with all electrons. In another, whose spin lies in a p orbital of O, r²SCAN's isotropic part there was 50% too large, and HSE06's 4%. At a Zn with spin in its d shell, the core's term that is left out can exceed the isotropic coupling. In six defects' cells in r²SCAN, four k-points moved the largest isotropic coupling by at most 3%, though in three the gap closed, so a larger cell, which wasn't tried, might not hold the electron so. LAK's and HSE06's values are at r²SCAN's structure, and would differ at their own. No second code has repeated a film.", "lab_check": "Against the largest principal values at ten nuclei, of interstitial Zn in ZnSe, H in CaF₂, muonium in MgO and the radicals ZnH, GaO and InO, HSE06's median miss was 5%, with eight within 30%, which passes our bars of 15% and three quarters. r²SCAN's was 5%, and LAK's 6%. But the only Ga and In among them, in GaO and InO, were 46 and 68% too small in HSE06, 30 and 44% in r²SCAN, and 10 and 12% in LAK. We found no measured coupling of a vacancy, or in a film.", "series": "Hyperfine couplings: single H atoms in oxygen vacancies in amorphous Ga₂O₃", "cell": {"name": "cell 6, site 112, from a later search", "atoms_with_no_defect": "Ga72 O108", "side_Å": 12.91, "film's_density_g/cm³": 5.26}, "charge": "0", "hydrogen_is": "H on metal", "metals_about_the_vacant_site_in_the_perfect_film": "Ga3", "atoms_within_4_Å_of_the_defect_or_described_below,_by_their_numbers_in_this_cell,_xyz_in_Å": "the vacant site: 0.28 0.22 -0.12; H 179: 0.00 0.00 0.00; Ga 10: -0.60 -0.67 -1.35; Ga 4: 0.11 2.00 0.71; Ga 16: 2.00 -1.22 -0.20; O 84: 0.96 -1.89 -1.50; O 128: 0.29 0.24 -2.81; O 104: -1.79 1.89 0.85; O 73: -2.18 0.31 -1.67; O 129: 2.22 -0.85 1.55; O 109: -0.88 -0.80 2.53; O 177: 1.09 1.63 2.30; Ga 33: -2.84 0.75 -0.03; O 105: 3.03 -0.10 -1.29; O 91: -1.56 -2.33 -1.17; Ga 6: 2.13 0.20 -2.91; Ga 20: 2.75 0.84 2.10; O 141: -3.17 -0.93 0.70; Ga 51: 0.33 -1.99 3.04; O 112: 2.45 2.98 -1.21; O 85: 0.24 3.05 -2.56; Ga 41: -2.65 -1.13 2.46; Ga 24: -0.53 1.73 -3.53; O 149: -0.24 3.79 1.27; Ga 39: -0.26 -3.32 -2.09; Ga 21: 0.40 2.17 3.94; Ga 67: -2.09 3.95 1.10", "electrons": "one more than O²⁻, OH⁻, H⁻ and H₂ need", "spin's_spread": {"r²SCAN": 0.02, "LAK": 0.02, "HSE06": 0.018}, "atom_with_the_most_spin_in_its_sphere": {"r²SCAN": "Ga 4", "LAK": "Ga 4", "HSE06": "Ga 4"}, "nuclei,_which_are_any_H_and_the_atoms_with_the_most_spin_or_contact_density": [{"nucleus": "¹H of atom 179", "neighbours_(and_how_many_O_each_metal_has)": "Ga at 1.62 Å (4 O), Ga at 2.13 Å (3 O); nearest O at 2.60 and 2.74 Å", "spin_in_s,_p_and_d": {"r²SCAN": "0.010 0.003 0.000", "LAK": "0.008 0.004 0.000", "HSE06": "0.008 0.003 0.000"}, "isotropic_coupling_MHz": {"r²SCAN": 41.1, "LAK": 32.2, "HSE06": 33.0}, "principal_values_MHz": {"r²SCAN": [31.5, 33.3, 58.4], "LAK": [22.2, 23.9, 50.5], "HSE06": [22.9, 24.8, 51.1]}}, {"nucleus": "⁶⁹Ga of atom 4", "neighbours": "O at 1.90, 1.91 and 1.91 Å; H at 2.13 Å; nearest metal Ga at 2.96 Å", "from_the_defect_Å": 1.97, "in_the_perfect_film": "O at 1.83, 1.86, 1.86 and 1.92 Å; nearest metal Ga at 2.97 Å", "moved_from_there_Å": 0.72, "spin_in_s,_p_and_d": {"r²SCAN": "0.227 0.124 -0.004", "LAK": "0.238 0.124 -0.007", "HSE06": "0.239 0.125 -0.001"}, "isotropic_coupling_MHz": {"r²SCAN": 4523, "LAK": 4836, "HSE06": 4727}, "principal_values_MHz": {"r²SCAN": [4452, 4452, 4665], "LAK": [4758, 4761, 4990], "HSE06": [4653, 4653, 4876]}}, {"nucleus": "⁶⁹Ga of atom 10", "neighbours": "O at 1.89, 1.93, 1.94 and 1.99 Å; H at 1.62 Å; nearest metal Ga at 2.78 Å", "from_the_defect_Å": 1.62, "in_the_perfect_film": "O at 1.88, 1.90, 1.93, 1.93 and 1.96 Å; nearest metal Ga at 2.77 Å", "moved_from_there_Å": 0.16, "spin_in_s,_p_and_d": {"r²SCAN": "0.023 0.024 0.004", "LAK": "0.023 0.024 0.003", "HSE06": "0.023 0.024 0.004"}, "isotropic_coupling_MHz": {"r²SCAN": 450, "LAK": 439, "HSE06": 441}, "principal_values_MHz": {"r²SCAN": [433, 434, 483], "LAK": [423, 423, 472], "HSE06": [425, 425, 474]}}, {"nucleus": "¹⁷O of atom 177", "neighbours_(and_how_many_O_each_metal_has)": "Ga at 1.85 Å (4 O), Ga at 1.86 Å (4 O), Ga at 1.91 Å (3 O)", "from_the_defect_Å": 2.91, "in_the_perfect_film": "Ga at 1.86 Å (4 O), Ga at 1.87 Å (4 O), Ga at 1.88 Å (4 O)", "moved_from_there_Å": 0.2, "spin_in_s,_p_and_d": {"r²SCAN": "0.010 0.037 0.000", "LAK": "0.010 0.041 0.000", "HSE06": "0.011 0.037 0.000"}, "isotropic_coupling_MHz": {"r²SCAN": -97, "LAK": -95, "HSE06": -99}, "principal_values_MHz": {"r²SCAN": [-89, -90, -113], "LAK": [-87, -88, -111], "HSE06": [-91, -91, -115]}}, {"nucleus": "¹⁷O of atom 149", "neighbours_(and_how_many_O_each_metal_has)": "Ga at 1.84 Å (5 O), Ga at 1.87 Å (5 O), Ga at 1.90 Å (3 O)", "from_the_defect_Å": 3.86, "in_the_perfect_film": "Ga at 1.90 Å (5 O), Ga at 1.92 Å (4 O), Ga at 1.93 Å (5 O)", "moved_from_there_Å": 0.46, "spin_in_s,_p_and_d": {"r²SCAN": "0.006 0.040 0.000", "LAK": "0.006 0.043 0.000", "HSE06": "0.006 0.040 0.000"}, "isotropic_coupling_MHz": {"r²SCAN": -53.3, "LAK": -53.8, "HSE06": -53.7}, "principal_values_MHz": {"r²SCAN": [-44.8, -44.9, -70.3], "LAK": [-45.2, -45.3, -70.9], "HSE06": [-45.0, -45.2, -70.8]}}, {"nucleus": "⁶⁹Ga of atom 21", "neighbours": "O at 1.84, 1.84, 1.85 and 1.86 Å; nearest metal Ga at 3.09 Å", "from_the_defect_Å": 4.5, "in_the_perfect_film": "O at 1.82, 1.84, 1.84 and 1.88 Å; nearest metal Ga at 3.03 Å", "moved_from_there_Å": 0.13, "spin_in_s,_p_and_d": {"r²SCAN": "0.006 0.004 0.001", "LAK": "0.006 0.004 0.001", "HSE06": "0.005 0.004 0.001"}, "isotropic_coupling_MHz": {"r²SCAN": 128, "LAK": 115, "HSE06": 107}, "principal_values_MHz": {"r²SCAN": [125, 125, 134], "LAK": [111, 111, 121], "HSE06": [104, 104, 113]}}, {"nucleus": "⁶⁹Ga of atom 67", "neighbours": "O at 1.87, 1.87, 1.93, 1.96 and 2.09 Å; nearest metal Ga at 2.96 Å", "from_the_defect_Å": 4.58, "in_the_perfect_film": "O at 1.84, 1.90, 1.94, 1.97 and 2.10 Å; nearest metal Ga at 2.97 Å", "moved_from_there_Å": 0.15, "spin_in_s,_p_and_d": {"r²SCAN": "0.002 0.000 0.001", "LAK": "0.002 0.000 0.001", "HSE06": "0.002 0.000 0.001"}, "isotropic_coupling_MHz": {"r²SCAN": 41.5, "LAK": 33.8, "HSE06": 31.5}, "principal_values_MHz": {"r²SCAN": [40.5, 41.5, 42.5], "LAK": [32.8, 33.7, 34.9], "HSE06": [30.6, 31.5, 32.6]}}], "ESR_pattern's_standard_deviation_mT": {"whole": {"r²SCAN": 181.7, "LAK": 194.1, "HSE06": 189.7}, "without_the_nucleus_that_adds_most": {"r²SCAN": 19.0, "LAK": 18.3, "HSE06": 18.3}}, "run_times": ["r²SCAN single point with spin, and hyperfine couplings, in VASP (180 atoms): 2,483 s on 16 vCPUs (AMD EPYC).", "LAK single point with spin, and hyperfine couplings, in VASP (180 atoms): 1,515 s on 16 vCPUs (Intel Xeon).", "HSE06 single point with spin, and hyperfine couplings, in VASP (180 atoms): 5,045 s on 32 vCPUs (AMD EPYC)."]}